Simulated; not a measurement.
{"formula": "NaTlUS3", "space_group": "P2_1/m", "property": "electric field gradients and quadrupole couplings", "method": {"name": "r²SCAN+rVV10", "program": "dft", "known_error": "In our tests on 74 crystals, none a known magnet or with a U, 83 quadrupole couplings lay typically 10% from the measured ones, but small ones can be far off, and in four salts with nearly degenerate d orbitals Fe's Mössbauer splittings were mostly 1.6 to 3 times too large."}, "notes": ["The gradients are for atoms at rest. Vzz is the tensor's principal value of largest size. A coupling is the size of eQVzz/h, for the isotope's tabulated quadrupole moment Q (Stone, IAEA, INDC(NDS)-0833, 2021). A site's number counts its element's sites in the structure's order.", "Spin–orbit coupling is left out, which can move the gradients at and beside Tl and U. In our tests it moved some heavy elements' by next to nothing, and Bi's in Bi₂Se₃ by over half.", "We haven't compared a gradient at Tl with measurement, so the known error doesn't cover it.", "The gradients are those of the magnetic state, whose order, uneven filling of the orbitals or slight distortion can give a site a gradient or an asymmetry that the structure's symmetry forbids. Where it makes a site's atoms differ, the largest is given. An NQR line leaves out the hyperfine field of that order, which would split it.", "The remaining notes are on the crystal's structure and ground state.", "A partly filled 5f shell has several states in r²SCAN, and a calculation can end in one that is up to 0.1 eV per atom above the lowest, with another gap and another ranking of the magnetic orders.", "The ground state's moments on uranium are the spins alone, without the orbital moments that spin–orbit coupling brings. The real moments on uranium, and their order, may be quite different, or they may vanish.", "r²SCAN puts the filled 5f levels of uranium too high and the empty ones too low, which can close a gap, and then makes its magnetic order unreliable.", "r²SCAN+rVV10 can give a metal moments that are too large, or that the real one lacks, and can choose the wrong order."], "caution": "Some of these results are doubtful; see the notes after them.", "values": {"sites": {"Na": {"Vzz_1e21_V_per_m2": 0.32, "asymmetry": 0.12, "Vzz_axis": "at 75° to its shortest bond (to S)", "isotope": "23Na", "quadrupole_coupling_size_MHz": 0.794, "highest_NQR_line_MHz": 0.398}, "Tl": {"Vzz_1e21_V_per_m2": -7.46, "asymmetry": 0.39}, "U": {"Vzz_1e21_V_per_m2": null}, "S1": {"Vzz_1e21_V_per_m2": 0.81, "asymmetry": 0.51, "isotope": "33S", "quadrupole_coupling_size_MHz": 1.36, "highest_NQR_line_MHz": 0.71}, "S2": {"Vzz_1e21_V_per_m2": 2.01, "asymmetry": 0.23, "isotope": "33S", "quadrupole_coupling_size_MHz": 3.38, "highest_NQR_line_MHz": 1.7}, "S3": {"Vzz_1e21_V_per_m2": -2.79, "asymmetry": 0.83, "isotope": "33S", "quadrupole_coupling_size_MHz": 4.69, "highest_NQR_line_MHz": 2.6}}}, "structure": {"cell": {"a": 7.705, "b": 4.06, "c": 9.637, "beta": 93.83}, "sites": [["Na", "2e", 0.235, 0.25, 0.4859], ["Tl", "2e", 0.9438, 0.25, 0.838], ["U", "2e", 0.5773, 0.25, 0.1869], ["S", "2e", 0.3145, 0.25, 0.9807], ["S", "2e", 0.5682, 0.25, 0.6754], ["S", "2e", 0.8767, 0.25, 0.3325]], "relaxed_in": "r²SCAN+rVV10", "starting_structure": "a calculated one from the Alexandria database"}, "ground_state": {"method": "r²SCAN+rVV10", "program": "dft", "energy_above_hull_meV_per_atom": 41, "magnetic_order": "ferromagnetic", "kind_of_order_is_decided_in_this_method": false}, "notes_on_the_results": {"notes": ["In 10²¹ V/m², Vzz comes out as −7.65 (asymmetry 0.69) at U. That isn't given as a value, since the f shell may be partly filled, and this calculation can't be relied on for which of its orbitals are filled.", "At Tl, S1, S2 and S3, a coarser mesh of k-points may change the gradient by up to a quarter, or by 0.04 × 10²¹ V/m² where it is small.", "Where the asymmetry is near 1, Vzz's sign and axis say little.", "The remaining notes are on the crystal's structure and ground state.", "The magnetic order is undecided, since the lowest states are too close to rank with confidence.", "Spin–orbit coupling takes the ground state's density of states at the Fermi level from 0.33 to 0.45 per eV per atom."]}, "run_times": {"this_property": ["r²SCAN+rVV10 single point with electric field gradients, 2 runs (12 atoms, spin-polarised): 2.5 min (320 k-points) and 4.2 min (660 k-points) on 16 vCPUs (Intel Xeon)."]}}